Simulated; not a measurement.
{"formula": "Nb4VS8", "space_group": "P6_3/mmc", "property": "phonon spectrum", "method": {"name": "harmonic phonons by finite displacements in r²SCAN", "program": "The DFT code for the forces and phonopy 4.13 for the interpolation, with our own scripts for the force constants and sums", "known_error": "In our tests on crystals that r²SCAN makes magnetic metals, the highest optical frequency at Γ, without any longitudinal shift, was typically 4% from the measured one and at worst 19% (12 crystals), but it gave a stable ferromagnet (hcp Co) a large imaginary mode in two programs."}, "notes": ["The force constants are from frozen waves at 4 distinct wavevectors, on a superlattice that is at least 13 Å across.", "The electrons are smeared by 0.15 eV, which weakens any anomaly that comes from the Fermi surface.", "The sums over the modes are given whether or not the crystal survives to each temperature, and leave out anharmonicity, thermal expansion, the electrons' part and the spins' part.", "The k-points can move a metal's low modes far: in our tests a denser mesh raised one by half in one metal, and made a large imaginary one real in another.", "An instability that the Fermi surface causes between the calculated wavevectors could be missed, as could a weak one to a uniform strain.", "The Debye temperature is that of a Debye spectrum with the same mean frequency, and can lie far from the usual one, which rests on the sound waves.", "The dispersion's lines are in the reciprocal axes of the conventional cell, and run from Γ up to the wave that doubles the primitive cell. A point with * is interpolated, which is least sure for the lowest branches, and can make a real mode imaginary.", "The remaining notes are on the crystal's structure and ground state.", "Without a U, r²SCAN can turn an insulating sulfide or selenide with moments into a metal, as r²SCAN did GaV₄S₈ in our tests, though most such metals had no gap in HSE06 either.", "r²SCAN can give a metal moments that are too large, or that the real one lacks, and can choose the wrong order."], "caution": "The crystal's structure or ground state is in some doubt; see the notes after the results.", "structure": {"cell": {"a": 6.685, "c": 12.232}, "sites": [["Nb", "2b", 0, 0, 0.25], ["Nb", "6h", 0.4947, 0.9894, 0.25], ["V", "2a", 0, 0, 0], ["S", "4f", "1/3", "2/3", 0.1208], ["S", "12k", 0.1661, 0.3322, 0.6224]], "relaxed_in": "r²SCAN", "starting_structure": "a calculated one from the Materials Project"}, "values": {"has_imaginary_modes": false, "highest_frequency_cm-1": 415, "optical_frequencies_at_gamma_cm-1": [63, 63, 96, 150, 150, 150, 150, 152, 152, 152, 162, 169, 169, 173, 173, 175, 175, 181, 181, 182, 184, 193, 195, 225, 225, 247, 257, 260, 260, 269, 269, 274, 287, 295, 295, 296, 296, 302, 307, 320, 320, 327, 327, 328, 328, 328, 330, 330, 330, 331, 331, 333, 333, 343, 348, 348, 349, 350, 350, 358, 358, 362, 362, 367, 372, 373, 375, 376, 376, 382, 382, 389, 390, 408, 415], "frequencies_at_zone_boundary_cm-1": {"A": [43, 43, 43, 43, 67, 67, 151, 151, 151, 151, 156, 156, 156, 156, 157, 157, 173, 173, 173, 173, 182, 182, 194, 194, 208, 208, 208, 208, 252, 252, 265, 265, 265, 265, 280, 280, 295, 295, 295, 295, 305, 305, 324, 324, 324, 324, 328, 328, 328, 328, 328, 328, 332, 332, 332, 332, 346, 346, 348, 348, 348, 348, 360, 360, 360, 360, 370, 370, 375, 375, 379, 379, 379, 379, 389, 389, 412, 412], "M": [82, 96, 98, 110, 116, 118, 127, 129, 149, 150, 151, 154, 156, 163, 165, 166, 166, 172, 177, 178, 180, 183, 185, 187, 197, 204, 209, 220, 249, 252, 270, 275, 280, 290, 292, 292, 296, 298, 306, 306, 308, 314, 318, 318, 318, 322, 322, 322, 325, 326, 326, 331, 332, 332, 333, 335, 336, 338, 338, 341, 355, 357, 359, 360, 363, 365, 367, 367, 368, 372, 373, 377, 377, 382, 383, 385, 390, 394], "L": [98, 98, 106, 106, 111, 111, 118, 118, 150, 150, 155, 155, 163, 163, 167, 167, 169, 169, 176, 176, 183, 183, 183, 183, 206, 206, 209, 209, 249, 249, 273, 273, 287, 287, 291, 291, 297, 297, 304, 304, 312, 312, 317, 317, 320, 320, 322, 322, 326, 326, 328, 328, 331, 331, 335, 335, 337, 337, 339, 339, 358, 358, 359, 359, 364, 364, 366, 366, 370, 370, 375, 375, 380, 380, 384, 384, 391, 391]}, "dispersion_cm-1": {"(ζ, 0, 0)": {"ζ = 0": [0, 0, 0, 63, 63, 96, 149, 149, 151, 151, 152, 152, 152, 162, 169, 169, 173, 173, 175, 175, 181, 181, 182, 184, 193, 195, 225, 225, 247, 257, 260, 260, 269, 269, 274, 287, 295, 295, 296, 296, 302, 307, 320, 320, 327, 327, 328, 328, 328, 330, 330, 330, 331, 331, 333, 333, 343, 348, 348, 349, 350, 350, 358, 358, 362, 362, 367, 372, 373, 375, 376, 376, 382, 382, 389, 390, 408, 415], "ζ = 1/4*": [50, 56, 83, 85, 91, 104, 138, 146, 147, 152, 154, 156, 158, 161, 161, 164, 170, 170, 172, 175, 180, 180, 190, 191, 192, 199, 217, 223, 249, 251, 265, 271, 275, 279, 281, 288, 293, 296, 301, 304, 305, 310, 321, 321, 322, 324, 325, 327, 328, 329, 330, 330, 332, 333, 333, 334, 336, 340, 343, 346, 349, 352, 357, 361, 361, 363, 365, 367, 370, 374, 374, 377, 380, 381, 390, 392, 398, 405], "ζ = 1/2": [82, 96, 98, 110, 116, 118, 127, 129, 149, 150, 151, 154, 156, 163, 165, 166, 166, 172, 177, 178, 180, 183, 185, 187, 197, 204, 209, 220, 249, 252, 270, 275, 280, 290, 292, 292, 296, 298, 306, 306, 308, 314, 318, 318, 318, 322, 322, 322, 325, 326, 326, 331, 332, 332, 333, 335, 336, 338, 338, 341, 355, 357, 359, 360, 363, 365, 367, 367, 368, 372, 373, 377, 377, 382, 383, 385, 390, 394]}, "(ζ, ζ, 0)": {"ζ = 0": [0, 0, 0, 63, 63, 96, 149, 149, 151, 151, 152, 152, 152, 162, 169, 169, 173, 173, 175, 175, 181, 181, 182, 184, 193, 195, 225, 225, 247, 257, 260, 260, 269, 269, 274, 287, 295, 295, 296, 296, 302, 307, 320, 320, 327, 327, 328, 328, 328, 330, 330, 330, 331, 331, 333, 333, 343, 348, 348, 349, 350, 350, 358, 358, 362, 362, 367, 372, 373, 375, 376, 376, 382, 382, 389, 390, 408, 415], "ζ = 1/3*": [102, 102, 108, 125, 125, 129, 133, 133, 133, 138, 142, 142, 156, 156, 162, 173, 173, 176, 176, 176, 179, 179, 183, 191, 202, 202, 213, 213, 247, 253, 277, 281, 281, 285, 288, 288, 297, 297, 311, 312, 312, 316, 316, 317, 318, 318, 322, 323, 324, 324, 324, 325, 331, 331, 333, 333, 336, 337, 351, 353, 356, 357, 357, 361, 361, 361, 366, 366, 368, 368, 374, 374, 377, 377, 378, 389, 389, 389], "ζ = 1/2": [82, 96, 98, 110, 116, 118, 127, 129, 149, 150, 151, 154, 156, 163, 165, 166, 166, 172, 177, 178, 180, 183, 185, 187, 197, 204, 209, 220, 249, 252, 270, 275, 280, 290, 292, 292, 296, 298, 306, 306, 308, 314, 318, 318, 318, 322, 322, 322, 325, 326, 326, 331, 332, 332, 333, 335, 336, 338, 338, 341, 355, 357, 359, 360, 363, 365, 367, 367, 368, 372, 373, 377, 377, 382, 383, 385, 390, 394]}, "(0, 0, ζ)": {"ζ = 0": [0, 0, 0, 63, 63, 96, 149, 149, 151, 151, 152, 152, 152, 162, 169, 169, 173, 173, 175, 175, 181, 181, 182, 184, 193, 195, 225, 225, 247, 257, 260, 260, 269, 269, 274, 287, 295, 295, 296, 296, 302, 307, 320, 320, 327, 327, 328, 328, 328, 330, 330, 330, 331, 331, 333, 333, 343, 348, 348, 349, 350, 350, 358, 358, 362, 362, 367, 372, 373, 375, 376, 376, 382, 382, 389, 390, 408, 415], "ζ = 1/4*": [23, 23, 36, 58, 58, 88, 151, 151, 151, 151, 152, 152, 154, 161, 164, 164, 170, 170, 175, 175, 182, 184, 193, 193, 194, 195, 220, 220, 248, 256, 262, 262, 268, 268, 276, 285, 294, 294, 295, 295, 303, 307, 321, 321, 326, 326, 328, 328, 328, 329, 329, 329, 331, 331, 333, 333, 344, 348, 348, 348, 349, 349, 359, 359, 361, 361, 368, 372, 374, 375, 377, 377, 381, 381, 389, 390, 409, 414], "ζ = 1/2": [43, 43, 43, 43, 67, 67, 151, 151, 151, 151, 156, 156, 156, 156, 157, 157, 173, 173, 173, 173, 182, 182, 194, 194, 208, 208, 208, 208, 252, 252, 265, 265, 265, 265, 280, 280, 295, 295, 295, 295, 305, 305, 324, 324, 324, 324, 328, 328, 328, 328, 328, 328, 332, 332, 332, 332, 346, 346, 348, 348, 348, 348, 360, 360, 360, 360, 370, 370, 375, 375, 379, 379, 379, 379, 389, 389, 412, 412]}}, "density_of_states": {"bin_width_cm-1": 25, "percent_of_modes": [0, 0, 1, 3, 3, 6, 11, 8, 4, 1, 4, 8, 12, 16, 14, 8, 1]}, "mean_frequency_cm-1": 269, "mean_frequency_by_element_cm-1": {"Nb": 212, "V": 226, "S": 302}, "debye_temperature_of_the_mean_frequency_K": 516, "widest_gap_cm-1": 22, "branch_groups": [{"branches": 28, "range_cm-1": [0, 225], "kinetic_energy_percent": {"Nb": 59, "S": 28, "V": 13}}, {"branches": 50, "range_cm-1": [247, 415], "kinetic_energy_percent": {"S": 80, "Nb": 15}}], "zero_point_energy_meV_per_atom": 50.0, "vibrational_free_energy_meV_per_atom": {"50 K": 50, "100 K": 48, "200 K": 38, "298 K": 20, "600 K": -78, "1000 K": -265}, "vibrational_entropy_J_per_K_mol_atoms": {"50 K": 1.0, "100 K": 4.8, "200 K": 14.4, "298 K": 22.3, "600 K": 38.4, "1000 K": 50.9}, "isochoric_heat_capacity_J_per_K_mol_atoms": {"50 K": 2.6, "100 K": 9.2, "200 K": 18.2, "298 K": 21.5, "600 K": 24.0, "1000 K": 24.6}, "isochoric_specific_heat_at_298_K_J_per_g_K": 0.411, "mean_on_site_force_constant_N_per_m": {"Nb": 297, "V": 166, "S": 184}, "rms_displacement_along_one_axis_at_298_K_Å": {"Nb": 0.061, "V": 0.068, "S": 0.07}, "rms_displacement_along_one_axis_at_0_K_Å": {"Nb": 0.033, "V": 0.041, "S": 0.045}, "rms_displacement_by_axis_at_298_K_Å": {"Nb": {"c": 0.064, "perpendicular to c": 0.06}, "V": {"c": 0.061, "perpendicular to c": 0.071}, "S": {"c": 0.07, "perpendicular to c": 0.07}}}, "ground_state": {"method": "r²SCAN", "program": "dft", "energy_above_hull_meV_per_atom": 0, "magnetic_order": "ferromagnetic", "kind_of_order_is_decided_in_this_method": false}, "notes_on_the_results": {"notes": ["The zone's boundary is listed only where a wave doubles the cell. The softest mode there has 58% of its kinetic energy on Nb and 38% on S, and moves the atoms mostly perpendicular to c.", "The forces are those of its calculated ferromagnetic order at 0 K.", "The remaining notes are on the crystal's structure and ground state.", "The magnetic order is undecided, since the lowest states are too close to rank with confidence."]}, "run_times": {"this_property": ["r²SCAN single point, 43 runs (spin-polarised): from 33 s (26 atoms, 256 k-points) to 7.5 min (52 atoms, 128 k-points) on 16 vCPUs (AMD EPYC), summing to 3.6 h.", "phonopy, phonon spectrum and thermal properties from given force constants (26 atoms): 2 s on 4 vCPUs (AMD EPYC).", "phonopy, phonon density of states from given force constants (26 atoms): 2 s on 4 vCPUs (AMD EPYC).", "phonopy, phonon dispersion from given force constants (26 atoms): 2 s on 4 vCPUs (AMD EPYC).", "Together these used 58 vCPU-hours."]}}